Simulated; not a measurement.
{"formula": "InGa3Sb4", "space_group": "P-43m", "property": "core-level shift in X-ray photoemission", "of": {"line": "In 3d", "reference": "indium, in space group 139"}, "method": {"name": "r²SCAN without spin–orbit coupling, with a core electron taken out of one atom in a supercell of 32 atoms, and the valence electrons relaxed (ΔSCF). Our own script subtracts the reference crystal's result", "program": "VASP 6.6.1, with our DFT code and pydefect 0.10.1 for a charged supercell's images", "known_error": "In our tests on 31 lines of mostly covalent crystals with a gap and no oxygen or halogen, it missed the measured shifts by 0.3 eV on average, usually too high, and by about 0.9 in diamond, AlN and ZnS, while in ionic oxides most shifts were about 1 eV too high."}, "notes": ["The hole leaves the supercell charged. The screening part includes a correction of +0.13 eV for its periodic images, with the electrons' permittivity of 16.4 that our DFT code gives in r²SCAN.", "Counted from the valence band's top, as the known error's measurements of such crystals are too, a shift tells as much of that top as of the atom's charge. Counted from the Fermi level, as most spectra are, the line would lie higher by up to that top's real distance from the conduction band. The top is r²SCAN's, whose error differs between kinds of state, so a small shift between two crystals with unlike tops may be the functional's.", "If the valence band's top is mainly of the p states of Sb, spin–orbit coupling would raise it, and the shift with it, by tenths of an eV.", "A positive shift is a higher binding energy than the reference's. The initial-state part is from the level's depth in the ground state, and the screening part is positive where the hole is screened less well than in the reference. Satellites, vibrations and surfaces are left out.", "The level's depth is from the crystal's own cell, and the screening part from two runs of the supercell with the same settings, with the hole and without. There the hole's atom is a species of its own, and the others may have softer PAW files.", "The reference was calculated at its measured structure.", "The remaining notes are on the crystal's structure and ground state.", "With spin–orbit coupling a gap in r²SCAN+rVV10 is usually too narrow, so it needn't be nearer the real one than the gap without."], "caution": "The crystal's structure or ground state is in some doubt; see the notes after the results.", "structure": {"cell": {"a": 6.211}, "sites": [["In", "1a", 0, 0, 0], ["Ga", "3c", 0, 0.5, 0.5], ["Sb", "4e", 0.2583, 0.2583, 0.2583]], "relaxed_in": "r²SCAN+rVV10", "starting_structure": "an ordered model of a disordered alloy, made by putting other elements into a structure from the Materials Project or the Crystallography Open Database and relaxing it with the learned potential PET-OMat"}, "values": {"binding_energy_from_the_valence_band_top_eV": 444.09, "binding_energy_shift_eV": 0.19, "initial_state_part_eV": -0.15, "screening_part_eV": 0.35, "counted_from": "the valence band's top", "reference_counted_from": "the Fermi level"}, "ground_state": {"method": "r²SCAN+rVV10", "program": "our DFT code", "energy_above_hull_meV_per_atom": 14, "magnetic_order": "none"}, "notes_on_the_results": {"notes": ["The remaining notes are on the crystal's structure and ground state.", "In r²SCAN+rVV10, a gap as narrow as this crystal's is often half the real one, or less."]}, "run_times": {"this_property": ["Our DFT code, r²SCAN DFPT permittivity and Born charges with their ground state (8 atoms, 128 k-points, 686-point k-mesh for the density and further k-points of its own for the field's response): 41 s on 16 vCPUs (AMD EPYC).", "pydefect, image-charge correction: 2 s on 4 vCPUs (Intel Xeon).", "Its runs, timed or not, include those on its reference."]}}